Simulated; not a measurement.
{"formula": "C16H22N8NiO10", "space_group": "P-1", "property": "electric field gradients and quadrupole couplings", "method": {"name": "r²SCAN+rVV10", "program": "our DFT code", "known_error": "In our tests on 74 crystals, none a known magnet or with a U, 83 quadrupole couplings lay typically 10% from the measured ones, but small ones can be far off, and in four salts with nearly degenerate d orbitals Fe's Mössbauer splittings were mostly 1.6 to 3 times too large."}, "notes": ["The gradients are for atoms at rest. Vzz is the tensor's principal value of largest size. A coupling is the size of eQVzz/h, for the isotope's tabulated quadrupole moment Q (Stone, IAEA, INDC(NDS)-0833, 2021). A site's number counts its element's sites in the structure's order.", "The gradient at Ni is less sure than the known error says. In our repeats of gradients over 0.3 × 10²¹ V/m² that passed our other checks, our DFT code's and VASP's sizes differed by over a quarter at 17 of 48 sites of Ni and 12 of 44 of Ir, against 4% of all others.", "The gradients are those of the magnetic state, whose order, uneven filling of the orbitals or slight distortion can give a site a gradient or an asymmetry that the structure's symmetry forbids. Where it makes a site's atoms differ, the largest is given. An NQR line leaves out the hyperfine field of that order, which would split it.", "Our tests had no ²H, and no ¹⁴N in a molecule. Where water or a CH₃, NH₃ or NH₄ group turns, a measured coupling is an average, and can be far smaller.", "The remaining notes are on the crystal's structure and ground state.", "Without a U, the gap in r²SCAN+rVV10 of a compound with moments on an open d shell can be several times too narrow.", "r²SCAN+rVV10 can choose the wrong magnetic order, or give one to a crystal that really has none."], "caution": "Some of these results are doubtful; see the notes after them.", "structure": {"cell": {"a": 7.38, "b": 7.385, "c": 10.656, "alpha": 95.58, "beta": 95.19, "gamma": 116.16}, "sites": [["Ni", "1a", 0, 0, 0], ["C", "2i", 0.019, 0.7193, 0.4006], ["C", "2i", 0.1021, 0.8475, 0.7531], ["C", "2i", 0.1098, 0.684, 0.2991], ["C", "2i", 0.1231, 0.7601, 0.5236], ["C", "2i", 0.3017, 0.6891, 0.3195], ["C", "2i", 0.3127, 0.7618, 0.5468], ["C", "2i", 0.3998, 0.6563, 0.2085], ["C", "2i", 0.4009, 0.7258, 0.4439], ["O", "2i", 0.1756, 0.2744, 0.9463], ["O", "2i", 0.2516, 0.9541, 0.0301], ["O", "2i", 0.3039, 0.6326, 0.0977], ["O", "2i", 0.4195, 0.7117, 0.8614], ["O", "2i", 0.4307, 0.346, 0.7709], ["N", "2i", 0.0382, 0.1304, 0.1881], ["N", "2i", 0.0316, 0.7989, 0.6279], ["N", "2i", 0.1562, 0.2096, 0.3895], ["N", "2i", 0.1961, 0.1671, 0.2791], ["H", "2i", 0.0306, 0.6537, 0.2029], ["H", "2i", 0.1298, 0.2848, 0.6158], ["H", "2i", 0.2267, 0.3996, 0.0084], ["H", "2i", 0.2442, 0.8583, 0.7982], ["H", "2i", 0.2426, 0.8332, 0.065], ["H", "2i", 0.278, 0.2943, 0.8884], ["H", "2i", 0.369, 0.0747, 0.0817], ["H", "2i", 0.3916, 0.7904, 0.6429], ["H", "2i", 0.3816, 0.6774, 0.9447], ["H", "2i", 0.4388, 0.5984, 0.8211], ["H", "2i", 0.4516, 0.2729, 0.5398]], "relaxed_in": "r²SCAN+rVV10", "starting_structure": "a measured one from the Crystallography Open Database"}, "values": {"sites": {"Ni": {"Vzz_1e21_V_per_m2": 1.69, "asymmetry": 0.36, "isotope": "61Ni", "quadrupole_coupling_size_MHz": 6.61, "highest_NQR_line_MHz": 3.38}, "C1": {"Vzz_1e21_V_per_m2": 2.7, "asymmetry": 0.39}, "C2": {"Vzz_1e21_V_per_m2": -2.95, "asymmetry": 0.35}, "C3": {"Vzz_1e21_V_per_m2": 3.65, "asymmetry": 0.14}, "C4": {"Vzz_1e21_V_per_m2": -3.44, "asymmetry": 0.48}, "C5": {"Vzz_1e21_V_per_m2": 2.44, "asymmetry": 0.47}, "C6": {"Vzz_1e21_V_per_m2": 2.53, "asymmetry": 0.36}, "C7": {"Vzz_1e21_V_per_m2": 3.93, "asymmetry": 0.36}, "C8": {"Vzz_1e21_V_per_m2": 3.64, "asymmetry": 0.14}, "O1": {"Vzz_1e21_V_per_m2": -13.8, "asymmetry": 0.63, "isotope": "17O", "quadrupole_coupling_size_MHz": 8.54, "highest_NQR_line_MHz": 2.4}, "O2": {"Vzz_1e21_V_per_m2": -12.9, "asymmetry": 0.71, "isotope": "17O", "quadrupole_coupling_size_MHz": 7.97, "highest_NQR_line_MHz": 2.21}, "O3": {"Vzz_1e21_V_per_m2": -13.0, "asymmetry": 0.61, "isotope": "17O", "quadrupole_coupling_size_MHz": 8.03, "highest_NQR_line_MHz": 2.26}, "O4": {"Vzz_1e21_V_per_m2": -13.1, "asymmetry": 0.85, "isotope": "17O", "quadrupole_coupling_size_MHz": 8.14, "highest_NQR_line_MHz": 2.21}, "O5": {"Vzz_1e21_V_per_m2": -13.3, "asymmetry": 0.44, "isotope": "17O", "quadrupole_coupling_size_MHz": 8.24, "highest_NQR_line_MHz": 2.39}, "N1": {"Vzz_1e21_V_per_m2": -6.99, "asymmetry": 0.67, "Vzz_axis": "at 41° to its shortest bond (to C)", "isotope": "14N", "quadrupole_coupling_size_MHz": 3.46, "highest_NQR_line_MHz": 3.17}, "N2": {"Vzz_1e21_V_per_m2": -4.78, "asymmetry": 0.69, "Vzz_axis": "at 90° to its shortest bond (to C)", "isotope": "14N", "quadrupole_coupling_size_MHz": 2.36, "highest_NQR_line_MHz": 2.18}, "N3": {"Vzz_1e21_V_per_m2": -9.18, "asymmetry": 0.72, "Vzz_axis": "at 44° to its shortest bond (to N)", "isotope": "14N", "quadrupole_coupling_size_MHz": 4.54, "highest_NQR_line_MHz": 4.22}, "N4": {"Vzz_1e21_V_per_m2": -9.73, "asymmetry": 0.38, "Vzz_axis": "at 52° to its shortest bond (to N)", "isotope": "14N", "quadrupole_coupling_size_MHz": 4.81, "highest_NQR_line_MHz": 4.06}, "H1": {"Vzz_1e21_V_per_m2": 2.78, "asymmetry": 0.04, "isotope": "2H", "quadrupole_coupling_size_MHz": 0.192, "highest_NQR_line_MHz": 0.146}, "H2": {"Vzz_1e21_V_per_m2": 2.78, "asymmetry": 0.06, "isotope": "2H", "quadrupole_coupling_size_MHz": 0.192, "highest_NQR_line_MHz": 0.147}, "H3": {"Vzz_1e21_V_per_m2": 3.35, "asymmetry": 0.14, "isotope": "2H", "quadrupole_coupling_size_MHz": 0.232, "highest_NQR_line_MHz": 0.182}, "H4": {"Vzz_1e21_V_per_m2": 2.69, "asymmetry": 0.08, "isotope": "2H", "quadrupole_coupling_size_MHz": 0.186, "highest_NQR_line_MHz": 0.143}, "H5": {"Vzz_1e21_V_per_m2": 3.5, "asymmetry": 0.11, "isotope": "2H", "quadrupole_coupling_size_MHz": 0.242, "highest_NQR_line_MHz": 0.188}, "H6": {"Vzz_1e21_V_per_m2": 3.06, "asymmetry": 0.15, "isotope": "2H", "quadrupole_coupling_size_MHz": 0.211, "highest_NQR_line_MHz": 0.167}, "H7": {"Vzz_1e21_V_per_m2": 2.92, "asymmetry": 0.14, "isotope": "2H", "quadrupole_coupling_size_MHz": 0.202, "highest_NQR_line_MHz": 0.158}, "H8": {"Vzz_1e21_V_per_m2": 2.81, "asymmetry": 0.08, "isotope": "2H", "quadrupole_coupling_size_MHz": 0.194, "highest_NQR_line_MHz": 0.15}, "H9": {"Vzz_1e21_V_per_m2": 3.48, "asymmetry": 0.13, "isotope": "2H", "quadrupole_coupling_size_MHz": 0.241, "highest_NQR_line_MHz": 0.188}, "H10": {"Vzz_1e21_V_per_m2": 3.7, "asymmetry": 0.11, "isotope": "2H", "quadrupole_coupling_size_MHz": 0.255, "highest_NQR_line_MHz": 0.199}, "H11": {"Vzz_1e21_V_per_m2": 2.8, "asymmetry": 0.04, "isotope": "2H", "quadrupole_coupling_size_MHz": 0.194, "highest_NQR_line_MHz": 0.147}}}, "ground_state": {"method": "r²SCAN+rVV10", "program": "our DFT code", "energy_above_hull_meV_per_atom": 211, "magnetic_order": "ferromagnetic", "kind_of_order_is_decided_in_this_method": false}, "notes_on_the_results": {"notes": ["By Löwdin's projections, N1's p orbital along the axis of Vzz holds 1.51 electrons, and the two across it 1.15 each on average; N3's p orbital along the axis of Vzz holds 1.46 electrons, and the two across it 1.05 each on average; N4's p orbital along the axis of Vzz holds 1.48 electrons, and the two across it 1.04 each on average. These counts move charge from anions to cations, so they compare only between sites with like neighbours, and to about 0.03 electron. In our tests such counts followed large changes of a gradient, but not always those of about 10%.", "Where the asymmetry is near 1, Vzz's sign and axis say little.", "The remaining notes are on the crystal's structure and ground state.", "The magnetic order is undecided, since the lowest states are too close to rank with confidence. The spins lie 7.4 Å or more apart and hardly couple, so they would be paramagnetic at all but the lowest temperatures."]}, "run_times": {"this_property": ["Our DFT code, r²SCAN+rVV10 single point with electric field gradients (57 atoms, 90 k-points, spin-polarised): 2.1 min on 16 vCPUs (Intel Xeon).", "Our DFT code, r²SCAN+rVV10 single point (57 atoms, 90 k-points, spin-polarised): 95 s on 16 vCPUs (AMD EPYC).", "Together these used 59 vCPU-minutes."]}}